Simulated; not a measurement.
{"formula": "K2Tl2SnO6", "space_group": "C2/m", "property": "spin–orbit splittings at the band edges", "method": {"name": "r²SCAN with spin–orbit coupling", "program": "dft", "known_error": "In our tests on 11 semiconductors with no atom heavier than tellurium, r²SCAN's split-off energies were typically 5% under the measured ones (in Carrier and Wei, arXiv:cond-mat/0403409), while its gaps are usually too narrow, and its spin splittings have had only one test against measurement (Sakano et al., arXiv:1205.3005)."}, "notes": ["The bands, and so the gap, were made self-consistent with spin–orbit coupling, with no atom moved.", "The crystal has an inversion, which with time reversal keeps every level twofold, so no band's spins are split.", "Coordinates of k are in the reciprocal axes of the conventional cell.", "The remaining notes are on the crystal's structure and ground state.", "The gap of an oxide of Zn, Cd, In or tetravalent Sn in r²SCAN is often half the real one."], "values": {"r²SCAN_gap_without_the_coupling_eV": 1.61, "r²SCAN_gap_with_the_coupling_eV": 1.61, "valence_top_at": "near k = (0.28, 1, −0.29)", "conduction_bottom_at": "Γ", "valence_spin_splitting_meV": 0, "valence_spin_splitting_coefficient_α_eV_Å": 0, "conduction_spin_splitting_meV": 0, "conduction_spin_splitting_coefficient_α_eV_Å": 0}, "structure": {"cell": {"a": 5.812, "b": 9.913, "c": 6.58, "beta": 108.04}, "sites": [["K", "4g", 0, 0.1723, 0], ["Tl", "4h", 0, 0.3347, 0.5], ["Sn", "2c", 0, 0, 0.5], ["O", "4i", 0.2414, 0, 0.3208], ["O", "8j", 0.2138, 0.156, 0.6822]], "relaxed_in": "r²SCAN", "starting_structure": "a calculated one from the Alexandria database"}, "ground_state": {"method": "r²SCAN", "program": "dft", "energy_above_hull_meV_per_atom": 5, "magnetic_order": "none"}, "notes_on_the_results": {"notes": ["Without the coupling, neither edge is a threefold level that lies clear of the other bands, so no split-off energy is given."]}, "run_times": {"this_property": ["r²SCAN+SOC single point with band energies (11 atoms, 60 k-points, with a search for the band edges over many further k-points): 14 s on 16 vCPUs (AMD EPYC)."]}}